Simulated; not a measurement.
{"formula": "Ti5Mo4Zn", "space_group": "P4/mmm", "property": "relaxed structure and formation energy", "method": {"name": "r²SCAN", "program": "dft", "known_error": "On alloys and other crystals with few anions or none in our tests, it missed measured formation enthalpies by 0.05 eV per atom and volumes by 1.5% on average. Its competing phases and elements may have used any of our builds. Put on one zero, their energies agreed within 0.13 meV per atom in nine of ten, but about one magnetic run in fifty ended in another state."}, "notes": ["A learned potential took the relaxation's first steps, and DFT finished it. No distortion of lower symmetry was looked for, except any that an order of spins or orbitals brings, so the crystal may be unstable against one.", "The hull is built from a list of measured and predicted phases of these elements, in the same method. Most of those were relaxed by a learned potential and then loosely by DFT, which in a few left the potential's cell as it was.", "In our tests the cohesive energies of 22 transition metals missed by 0.4 eV per atom on average, and a compound carries its elements' errors in proportion.", "The states at the Fermi level are averaged over about 0.1 eV.", "A label such as Ti1 counts that element's sites, in the structure's order.", "The formation energy is relative to ω-Ti (lower in r²SCAN than its usual form), bcc Mo and hcp Zn.", "Our list of phases has no other structure of this formula, so none was compared."], "values": {"formation_energy_eV_per_atom": -0.082, "energy_above_hull_meV_per_atom": 74, "cohesive_energy_eV_per_atom": 4.82, "band_gap_eV": 0.0, "states_at_fermi_level_per_eV_per_atom": 1.38, "unenhanced_sommerfeld_coefficient_mJ_per_K2_per_mol_of_atoms": 3.26, "density_g_per_cm3": 7.28, "volume_Å3_per_atom": 15.71, "magnetic_order": "none", "dimensions_of_bonding": 3, "is_polar": false, "nearest_neighbours_Å": {"Ti–Mo": 2.66, "Ti–Zn": 2.78}, "neighbours": {"Ti1": "8 Mo at 2.73 Å and 6 Ti (2 at 3.13 and 4 at 3.19 Å)", "Ti2": "8 Mo (4 at 2.74 and 4 at 2.76 Å) and 6 Ti (1 at 2.98, 1 at 3.13 and 4 at 3.19 Å)", "Ti3": "4 Mo at 2.66 Å, 4 Zn at 2.78 Å and 6 Ti (1 at 2.98, 4 at 3.19 and 1 at 3.24 Å)", "Mo1": "8 Ti (4 at 2.73 and 4 at 2.76 Å) and 6 Mo (1 at 3.07, 1 at 3.16 and 4 at 3.19 Å)", "Mo2": "8 Ti (4 at 2.66 and 4 at 2.74 Å), 1 Zn at 3.04 Å and 5 Mo (1 at 3.16 and 4 at 3.19 Å)", "Zn": "8 Ti at 2.78 Å, 2 Mo at 3.04 Å and 4 Zn at 3.19 Å"}, "lowest_mixture_of_other_formulas": [{"formula": "Ti2MoZn", "space_group": "P4/mmm", "share_of_atoms": 0.4, "formation_energy_eV_per_atom": -0.214, "structure_is_from": "OQMD"}, {"formula": "Ti3Mo2", "space_group": "R-3m", "share_of_atoms": 0.375, "formation_energy_eV_per_atom": -0.101, "structure_is_by_analogy": true}, {"formula": "TiMo2", "space_group": "I4/mmm", "share_of_atoms": 0.225, "formation_energy_eV_per_atom": -0.147, "structure_is_from": "OQMD"}], "energy_above_that_mixture_meV_per_atom": 74}, "structure": {"cell": {"a": 3.189, "c": 15.452}, "sites": [["Ti", "1a", 0, 0, 0], ["Ti", "2g", 0, 0, 0.2025], ["Ti", "2g", 0, 0, 0.3952], ["Mo", "2h", 0.5, 0.5, 0.0992], ["Mo", "2h", 0.5, 0.5, 0.3035], ["Zn", "1d", 0.5, 0.5, 0.5]], "relaxed_in": "r²SCAN", "before_relaxation": {"source": "a calculated one from the Alexandria database", "space_group": "P4/mmm", "cell": {"a": 3.203, "c": 15.503}, "sites": [["Ti", "1a", 0, 0, 0], ["Ti", "2g", 0, 0, 0.2019], ["Ti", "2g", 0, 0, 0.3947], ["Mo", "2h", 0.5, 0.5, 0.0994], ["Mo", "2h", 0.5, 0.5, 0.3032], ["Zn", "1d", 0.5, 0.5, 0.5]]}}, "notes_on_the_results": {"notes": ["No lower state came from starting with parallel or opposed spins. The first, coarse run had moments, which died in the relaxation."]}, "run_times": {"relaxation_and_ground_state": ["The learned potential PET-MAD, first guess at the structure, which DFT may not use (10 atoms): 18 s on 4 vCPUs (AMD EPYC).", "r²SCAN single point, 16 runs (10 atoms): from 10 s (256 k-points, light settings) to 32 s (256 k-points, spin-polarised, light settings) on 4 vCPUs (AMD EPYC), summing to 5.5 min.", "r²SCAN single point, 4 runs (20 atoms, 128 k-points, spin-polarised, light settings): 13 to 19 s each on 16 vCPUs (AMD EPYC), summing to 62 s.", "r²SCAN relaxation, 2 runs (10 atoms, 256 k-points, spin-polarised, 5 steps): 16 to 19 s each on 16 vCPUs (AMD EPYC).", "r²SCAN single point with band energies (10 atoms, 288 k-points, bands at 162 k-points): 9 s on 16 vCPUs (AMD EPYC).", "Together these used 52 vCPU-minutes."]}}